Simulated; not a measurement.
{"formula": "Ti2Ga", "space_group": "P6_3/mmc", "property": "relaxed structure and ground state", "method": {"name": "vdW-DF3-opt2", "program": "VASP 6.6.1", "in_general": "The crystal is relaxed with density functional theory in VASP, a plane-wave PAW code, using vdW-DF3-opt2, a nonlocal van der Waals functional, with spin. DFT starts from a learned potential's guess (PET-MAD or PET-OMat) where that lies near the starting structure, and from the starting structure too where the guess goes far. A few collinear magnetic orders are tried wherever a moment survives, and the relaxation keeps the starting symmetry unless such an order lowers it. All this is at 0 K, for perfectly ordered crystals, without zero-point energy, spin–orbit coupling or a Hubbard U. VASP gives the energies, forces and stresses, and our own optimiser moves the atoms and the cell, with the stress corrected for the finite cutoff."}, "values": {"volume_Å3_per_atom": 15.78, "density_g_per_cm3": 5.8, "formation_energy_eV_per_atom": -0.41, "band_gap_eV": 0.0, "magnetic_order": "none"}, "structure": {"cell": {"a": 4.498, "c": 5.404}, "sites": [["Ti", "2a", 0, 0, 0], ["Ti", "2c", "1/3", "2/3", 0.25], ["Ga", "2d", "1/3", "2/3", 0.75]], "relaxed_in": "vdW-DF3-opt2", "starting_structure": "a measured one from the Crystallography Open Database", "before_relaxation": {"space_group": "P6_3/mmc", "cell": {"a": 4.51, "c": 5.5}, "sites": [["Ti", "2a", 0, 0, 0], ["Ti", "2c", "1/3", "2/3", 0.25], ["Ga", "2d", "1/3", "2/3", 0.75]]}}, "measured": ["Measured at an unlisted temperature: a = 4.510 Å and c = 5.500 Å (Poroshkovaya Metallurgiya, page 90, 1983; COD 1522382). The relaxed volume is 2.3% smaller."], "notes_on_the_results": {"notes": ["Relaxed Ti₂Ga: space group P6_3/mmc, 6 atoms in the primitive cell, 15.78 Å³ per atom, 5.80 g/cm³", "Neighbours: Ti1 has 8 Ti (2 at 2.70 and 6 at 2.93 Å) and 6 Ga at 2.93 Å. Ti2 has 5 Ga (3 at 2.60 and 2 at 2.70 Å) and 6 Ti at 2.93 Å. Ga has 11 Ti (3 at 2.60, 2 at 2.70 and 6 at 2.93 Å). The shortest Ga–Ga distance is 3.75 Å.", "Formation energy: −0.410 eV per atom, from ω-Ti (space group P6/mmm; vdW-DF3-opt2 puts this form 12 meV per atom lower than hcp Ti) and α-Ga (space group Cmce).", "Magnetism: no moments. No lower state came from starting with parallel or opposed spins.", "Band gap (vdW-DF3-opt2): none, so it is a metal. The density of states at the Fermi level, averaged over about 0.1 eV, is 1.25 per eV per atom."]}, "run_times": {"this_calculation": ["VASP, vdW-DF3-opt2 single point, 10 runs: from 33 s (6 atoms, 288 k-points, light settings) to 4.1 min (12 atoms, 144 k-points, spin-polarised, light settings) on 16 vCPUs, summing to 13 min.", "The learned potential PET-OMat, finite-difference Hessian to precondition DFT's relaxation (6 atoms): 8 s on 4 vCPUs (Intel Xeon).", "VASP, vdW-DF3-opt2 relaxation (6 atoms, 294 k-points, 3 steps): 3.0 min on 16 vCPUs (Intel Xeon).", "VASP, vdW-DF3-opt2 single point with band energies (6 atoms, 648 k-points, bands at 114 k-points): 1.8 min on 16 vCPUs (AMD EPYC).", "Together these used 4.6 vCPU-hours."]}}